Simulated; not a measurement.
{"fragment": "AlHI", "formula": "AlHI", "face": "Cu(111)", "about": "Part of a network of reactions for the thermal atomic layer deposition of Cu on itself. The slab was cut from the crystal at rev-vdW-DF2's lattice (a = 3.608 Å), and is 6.2 Å thick, with its lowest 50% of atoms held. In rev-vdW-DF2's tests of this slab with Cl, CO and an adatom, a finer k-mesh than the energies' moved an energy of adsorption by up to 0.02 eV (1.4%), a wider cell (where the site was the same) by 0.03 eV (2.2%), and more held layers by 0.04 eV (3.0%), where the percentages are of those energies' mean size.", "method": "Plane-wave PAW DFT. rev-vdW-DF2 made the structures and vibrations, from starts that learned potentials proposed, and r²SCAN+rVV10, optB88-vdW and RPBE are single points on those structures. optB88-vdW is close kin to rev-vdW-DF2, so their agreement shows little, and RPBE has no dispersion, so it binds large fragments too weakly. A star marks what is adsorbed. Each fragment is alone in its cell on a clean face, where a film that grows is crowded and rough. Energies are electronic, with no zero-point energy unless they say so. The slab is Cu64, with its lowest 32 atoms held, in a cell of 0.90 nm² by 22.5 Å, with a dipole correction. Its k-mesh is 2×2 shifted for structures and 4×4 shifted for energies, which are extrapolated from a Gaussian smearing of 0.2 eV. Each energy had a search for lower electronic states. rev-vdW-DF2's also tested for a magnet, and the other methods have spin only where it found one. Free molecules and solids were relaxed in rev-vdW-DF2 too, in cells and meshes of their own, and each method has one cutoff for them and the slab. Atoms count as bonded within 1.22 times the sum of their covalent radii plus 0.1 Å, and hollows of different stacking aren't told apart. Wavenumbers are with the slab held still, so by the reduced mass the stretch of a bond to one of its atoms is too low, by up to about half where that atom is much the lighter.", "search": "The learned potential PET-MAD relaxed 40 starts, which were made by docking it at random sites. It then tried 16 changes to the lowest. Another learned potential relaxed 96 more starts. DFT relaxed 5 of the proposed structures.", "known_errors": ["Against 9 binding energies of H, O and small molecules on Ru, Rh and Ir, derived from measurements, the mean absolute error was 0.33 eV (29% of the mean size) in rev-vdW-DF2, 0.49 (43%) in r²SCAN+rVV10, 0.33 (29%) in optB88-vdW and 0.29 (25%) in RPBE. In rev-vdW-DF2, all of them were too strong. RPBE's error is mostly that of NH₃ and two alkanes, which it binds too weakly or not at all. In rev-vdW-DF2, 7 differences between them of over 0.2 eV (0.61 on average) were 25% off, and 100% had the right sign. So rev-vdW-DF2 missed our pass mark (0.2 eV and 25%, with differences under 50% off and 85% right in sign). Trends between faces are barely tested. No measured case had a halogen, a precursor or a large ligand, or was on Mo or a compound.", "In all 26 whole reactions that were checked against tabulated enthalpies (of metal halides, carbonyls and RuO₄), all four methods put the way from the gaseous precursor to the film too far uphill, by a mean 1.6 to 1.9 eV a molecule (47% to 57% of the mean size). Their spread doesn't show this error, and how it's shared among the steps is unknown.", "A random 75 early fragments were searched again, about three times as hard and from another seed. In rev-vdW-DF2 that found a state over 0.1 eV lower (3% of a mean formation energy) in 6 of them, by at most 0.8 eV. The larger ones among them had had about 50 to 65 starts on PET-MAD, where later ones have 112."], "first_starts_that_became_something_else_on_PET-MAD": {"AlI* + H*": 15, "Al* + H* + I*": 5, "AlH* + I*": 2}, "in_rev-vdW-DF2": {"bonded": "Al to 3 Cu; I to 3 Cu", "bonds_to_the_slab_Å": {"Al1–Cu(s)": [2.42, 2.42, 2.49], "I3–Cu(s)": [2.74, 2.74, 2.79]}, "own_bonds_Å": {"Al1–H2": 1.59, "Al1–I3": 3.17}, "bader_charge_e": 0.61, "bader_charges_e": {"Al1": 1.61, "H2": -0.68, "I3": -0.32}, "work_function_eV": {"clean": 5.02, "with_it": 4.84}, "d_band_centre_of_the_bonded_atoms_when_clean_eV": -2.44, "largest_move_of_a_slab_atom_Å": 0.06, "wavenumbers_cm-1": "36 40 81 115 117 277 351 441 1866", "poses_and_their_eV_above_it_on_the_structures_mesh": [["Al to 3 Cu; I to 3 Cu", 0.0], ["Al to 3 Cu; I to 3 Cu", 0.03], ["Al to 3 Cu; H to 1 Cu", 0.19], ["Al to 3 Cu; H to 1 Cu; I to 2 Cu", 0.44]], "structure_Å": "Al1 0.00 0.00 1.94; H2 0.00 0.20 3.52; I3 0.01 -3.14 2.34; Cu(s) -1.30 0.61 0.00; Cu(s) 0.00 -1.59 0.02; Cu(s) 1.30 0.61 -0.01; Cu(s) 1.30 -3.85 0.03; Cu(s) -1.30 -3.85 0.04"}, "run_times": ["a search for a fragment's poses with the learned potential PET-MAD (67 atoms): 191 s on 16 vCPUs (Intel Xeon).", "relaxations with a learned potential, and not DFT (67 atoms): 14 s on one shared H100.", "rev-vdW-DF2 relaxation of a slab, 6 runs (64 to 67 atoms): 33 to 224 s each on 16 vCPUs (AMD EPYC, Intel Xeon).", "rev-vdW-DF2 single point on a slab, with a search for lower electronic states, 3 runs (64 to 67 atoms): 61 to 339 s each on 16 vCPUs (AMD EPYC, Intel Xeon).", "r²SCAN+rVV10 single point on a slab, with a search for lower electronic states, 2 runs (64 to 67 atoms): 156 to 181 s each on 16 vCPUs (AMD EPYC).", "optB88-vdW single point on a slab, with a search for lower electronic states, 2 runs (64 to 67 atoms): 51 to 120 s each on 16 vCPUs (AMD EPYC, Intel Xeon).", "RPBE single point on a slab, with a search for lower electronic states, 2 runs (64 to 67 atoms): 42 to 53 s each on 16 vCPUs (AMD EPYC).", "rev-vdW-DF2 force constants of an adsorbate by finite differences in the DFT code (67 atoms): 386 s on 16 vCPUs (Intel Xeon)."]}